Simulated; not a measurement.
{"formula": "Ca2LaNbO6", "space_group": "R3", "property": "piezoelectric response", "method": {"name": "r²SCAN, from the Berry phases and stresses of strained cells, the Born charges and the vibrations at Γ, at 0 K", "program": "dft", "known_error": "In our tests of r²SCAN on three crystals like wurtzite, d₃₃ was 2 to 20% from the measured one, and a soft crystal's coefficients, or those whose electrons' and atoms' parts largely cancel, can be much further off."}, "notes": ["The coefficients are the independent ones of one domain, in Voigt's notation, with x along a and y in the plane of a and b. e is for a held strain, and d for a free crystal. Both change sign in the inverted crystal.", "The remaining notes are on the crystal's structure and ground state.", "The crystal lies 60 meV per atom above another structure of this formula, one built by analogy with a form of Ca₂NdNbO₆, in space group Pc.", "In a wide-gap oxide of Ti, V, Nb, Ta, Mo or W, the gap in r²SCAN is typically 0 to 15% below the measured edge of absorption, by our tests."], "values": {"largest_longitudinal_e_C_per_m2": 1.16, "largest_longitudinal_d_pC_per_N": 10.9, "largest_shear_d_pC_per_N": 21.9, "size_of_hydrostatic_d_pC_per_N": 5.0, "largest_longitudinal_g_mV_m_per_N": 53.8, "largest_thickness_coupling_k2_percent": 3.6, "largest_shear_thickness_coupling_k2_percent": 9.5, "largest_clamped_film_e31f_C_per_m2": 0.87, "largest_harvesting_figure_GPa": 3.8, "e_C_per_m2": {"e11": -0.21, "e14": 0.24, "e15": 0.93, "e22": 0.19, "e31": 0.17, "e33": 0.95}, "d_pC_per_N": {"d11": 0.1, "d14": 6.9, "d15": 20.5, "d22": 3.7, "d31": -1.3, "d33": 7.6}, "elastic_constants_GPa": {"C11": 222, "C12": 111, "C13": 79.4, "C33": 152, "C44": 47.7, "C14": 6.0, "C15": -13.1}}, "structure": {"cell": {"a": 5.771, "c": 14.967}, "sites": [["Ca", "3a", 0, 0, 0], ["Ca", "3a", 0, 0, 0.4956], ["La", "3a", 0, 0, 0.2241], ["Nb", "3a", 0, 0, 0.71], ["O", "9b", 0.0163, 0.3926, 0.4383], ["O", "9b", 0.066, 0.6712, 0.2839]], "relaxed_in": "r²SCAN", "starting_structure": "a calculated one from the Alexandria database"}, "ground_state": {"method": "r²SCAN", "program": "dft", "energy_above_hull_meV_per_atom": 60, "magnetic_order": "none"}, "notes_on_the_results": {"notes": ["The longitudinal e is largest in size along (x, y, z) = (0.20, 0.68, 0.70), at +1.16 C/m². Of that, −0.03 comes from the electrons with the atoms held, and +1.19 from the atoms' shifts.", "A plate's most nearly longitudinal thickness vibration has a coupling k² of up to 3.6%, with the plate's normal along (x, y, z) = (0.00, 0.57, 0.82). Along it, the static permittivity with the cell held is 21.3, and the stiffness against stretching is 166 GPa. A shear thickness vibration's k² is up to 9.5%, with the normal along (x, y, z) = (0.57, 0.82, 0.00). Its motion is along (x, y, z) = (−0.27, 0.08, 0.96), with an e of 0.94 C/m² in size and a stiffness at zero field of 45.9 GPa. The static permittivity along that normal is 21.0.", "In a film that its substrate holds in the plane, the transverse coefficient e₃₁,f, which is the charge on its faces for a stretch in the plane, is up to 0.87 C/m² in size, with the film's normal along (x, y, z) = (0.00, 0.81, 0.58). With that normal, e₃₁,f is −0.87 C/m² for a stretch along (x, y, z) = (0.67, −0.43, 0.60), against −0.49 for one across that. Of the −0.87, +0.16 comes from the electrons with the atoms held, and −1.03 from the atoms' shifts, to which the vibration at 158 cm⁻¹ (55% La, 26% O and 14% Nb, by kinetic energy) gives −0.61. The harvesting figure e₃₁,f²/ε is up to 3.8 GPa, with the normal along (x, y, z) = (−0.05, 0.80, 0.60), where the film's relative permittivity is 22.3.", "In size, the largest longitudinal d is 10.9 pC/N, along (x, y, z) = (0.00, 0.78, 0.63). The largest voltage coefficient g of a plate with electrodes on its faces, which is d over the free crystal's permittivity, both along its normal, is 53.8 mV m/N, along (x, y, z) = (0.00, 0.76, 0.65). The largest shear coefficient of any cut is 21.9 pC/N in size, with the field along (x, y, z) = (−1.00, 0.00, 0.04), and the shear in a plane that contains the field. The hydrostatic coefficient, which is the polarisation that an equal pressure on all sides gives, is 5.0 pC/N in size. For a field along the polar axis, in whichever sense gives the larger result, the least of the three principal strain coefficients is −1.3 pC/N."]}, "run_times": {"this_property": ["r²SCAN DFPT Γ-point phonons, permittivity and Born charges with their ground state (10 atoms, 4×4×4 k-mesh, further k-points of its own for the field's response): 19 s on 16 vCPUs (AMD EPYC).", "r²SCAN single point with Berry-phase polarisation, 5 runs (10 atoms, 5×5×5 k-mesh): 9 to 19 s each on 4 vCPUs (AMD EPYC), summing to 78 s.", "Together these used 10 vCPU-minutes."]}}